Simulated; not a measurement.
{"material": "amorphous La₀.₈Sr₀.₂O₁.₄ on 4H-SiC", "family": "amorphous insulators on GaN and silicon carbide", "design": {"channel": "4H-SiC", "host": "La", "guest": "Sr", "share": 0.2, "nitrogen": 0}, "what": "one periodic stack of partly crystallised La₀.₈Sr₀.₂O₁.₄ and 4H-SiC(0001), with two interfaces", "formula": "La28Sr7C120H24O61Si120", "method": "Quenched from the melt with the learned potential PET-MAD, and partly relaxed in r²SCAN with the channel's inner planes held. The barriers use this stack's line-up, HSE06 edges for the channel, and dielectric-dependent PBE0 edges for the vibrating glass. The channel is two mirrored halves, whose backs are capped with hydrogen and face each other across a gap.", "check_against_measurements": {"summary": "Barriers for holes were compared with 18 photoemission values from three groups, mostly of simple oxides on GaN. A change of insulator within one group's values was 0.63 eV off, against 1.03 eV for predicting no change, but among the metal oxides alone it was hardly better than predicting no change. Barriers for electrons failed the same check (1.6 eV off, no better than no change), and oxynitrides, the interface's own dipole and the other properties are unchecked.", "properties": {"barrier for holes": {"bar": "missed, with an error in a change of 0.63 eV, where 0.5 was allowed and predicting no change gives 1.03", "least_change_taken_as_resolved": "0.65 eV"}}, "failed": {"barrier for electrons": "an error in a change of 1.63 eV, against a bar of 0.50 and 1.60 for predicting no change"}}, "known_limit": "Against 12 measured cases on GaN and SiC, ten of this method's conduction edges were within about 0.8 eV, as often high as low. MgO's was about 3 eV too low, and that of an oxide of Al and Ti 1.5 eV too high. So a change in the barrier for electrons between insulators was no better than predicting none.", "caveats": ["By our own rule, a cell is partly crystallised if its cations' strongest Bragg peak is over half a perfect crystal's. Glassy ones have 0.15 to 0.4 of it, and some lie between.", "The hybrid's gaps of these glasses can miss those of real films by about 2 eV either way. Silica's is 9.9 eV against a measured 8.9 (Afanas'ev and Stesmans, 2000), and MgO's barriers on GaN are 2.3 eV for holes and 0.1 for electrons, against a measured 1.2 and 2.8 (Supardan and colleagues, 2019)."], "caution": "Some of these results are doubtful; see the notes after them.", "quench_ps": 13.8, "partly_crystallised": true, "strongest_bragg_peak_of_the_cations": 0.532, "barriers_ev": {"electrons": 0.098, "holes": 1.696}, "r2scan_gap_at_one_k_point_ev": 1.653, "largest_force_left_ev_angstrom": 0.051, "structure_from_learned_potential": {"lattice_angstrom": [[9.228, 5.328, 0.0], [-9.228, 5.328, 0.0], [0.0, 0.0, 46.428]], "sites_fractional": [["Si", 0.0023, 0.4995, 0.5916], ["Si", 0.1573, 0.826, 0.5921], ["Si", 0.9948, 0.9955, 0.591], ["Si", 0.1664, 0.3342, 0.59], ["Si", 0.3357, 0.6723, 0.5911], ["Si", 0.3321, 0.1673, 0.5929], ["Si", 0.4975, 0.5048, 0.5908], ["Si", 0.6654, 0.8357, 0.5818], ["Si", 0.5085, 0.0057, 0.5917], ["Si", 0.6677, 0.3383, 0.5922], ["Si", 0.8287, 0.671, 0.5912], ["Si", 0.8365, 0.17, 0.5903], ["C", 0.167, 0.6666, 0.5772], ["C", 0.333, 0.9985, 0.5795], ["C", 0.1646, 0.1643, 0.5778], ["C", 0.3326, 0.5034, 0.5768], ["C", 0.4987, 0.8372, 0.5758], ["C", 0.4988, 0.3357, 0.5782], ["C", 0.6639, 0.6665, 0.5753], ["C", 0.8343, 0.0031, 0.5756], ["C", 0.6696, 0.1723, 0.5773], ["C", 0.8345, 0.5042, 0.5783], ["C", 0.9967, 0.8326, 0.5767], ["C", 0.0007, 0.3344, 0.5763], ["Si", 0.1664, 0.6663, 0.5366], ["Si", 0.3331, 0.9998, 0.5374], ["Si", 0.1666, 0.1659, 0.5367], ["Si", 0.3328, 0.5004, 0.5362], ["Si", 0.4989, 0.8339, 0.5352], ["Si", 0.4994, 0.3333, 0.5369], ["Si", 0.6662, 0.6658, 0.535], ["Si", 0.8342, 0.0011, 0.5351], ["Si", 0.667, 0.1682, 0.5365], ["Si", 0.8338, 0.5008, 0.5369], ["Si", 0.9998, 0.8331, 0.5363], ["Si", 0.0001, 0.3339, 0.5361], ["C", 0.1667, 0.5, 0.5226], ["C", 0.3333, 0.8333, 0.5226], ["C", 0.1667, 1.0, 0.5226], ["C", 0.3333, 0.3333, 0.5226], ["C", 0.5, 0.6667, 0.5226], ["C", 0.5, 0.1667, 0.5226], ["C", 0.6667, 0.5, 0.5226], ["C", 0.8333, 0.8333, 0.5226], ["C", 0.6667, 1.0, 0.5226], ["C", 0.8333, 0.3333, 0.5226], ["C", 0.0, 0.6667, 0.5226], ["C", 0.0, 0.1667, 0.5226], ["Si", 0.1667, 0.5, 0.4818], ["Si", 0.3333, 0.8333, 0.4818], ["Si", 0.1667, 1.0, 0.4818], ["Si", 0.3333, 0.3333, 0.4818], ["Si", 0.5, 0.6667, 0.4818], ["Si", 0.5, 0.1667, 0.4818], ["Si", 0.6667, 0.5, 0.4818], ["Si", 0.8333, 0.8333, 0.4818], ["Si", 0.6667, 1.0, 0.4818], ["Si", 0.8333, 0.3333, 0.4818], ["Si", 0.0, 0.6667, 0.4818], ["Si", 0.0, 0.1667, 0.4818], ["C", 0.1667, 0.6667, 0.4682], ["C", 0.3333, 0.0, 0.4682], ["C", 0.1667, 0.1667, 0.4682], ["C", 0.3333, 0.5, 0.4682], ["C", 0.5, 0.8333, 0.4682], ["C", 0.5, 0.3333, 0.4682], ["C", 0.6667, 0.6667, 0.4682], ["C", 0.8333, 0.0, 0.4682], ["C", 0.6667, 0.1667, 0.4682], ["C", 0.8333, 0.5, 0.4682], ["C", 0.0, 0.8333, 0.4682], ["C", 0.0, 0.3333, 0.4682], ["Si", 0.1667, 0.6667, 0.4275], ["Si", 0.3333, 0.0, 0.4275], ["Si", 0.1667, 0.1667, 0.4275], ["Si", 0.3333, 0.5, 0.4275], ["Si", 0.5, 0.8333, 0.4275], ["Si", 0.5, 0.3333, 0.4275], ["Si", 0.6667, 0.6667, 0.4275], ["Si", 0.8333, 0.0, 0.4275], ["Si", 0.6667, 0.1667, 0.4275], ["Si", 0.8333, 0.5, 0.4275], ["Si", 0.0, 0.8333, 0.4275], ["Si", 0.0, 0.3333, 0.4275], ["C", 1.0, 0.5, 0.4141], ["C", 0.1667, 0.8333, 0.4141], ["C", 0.0, 0.0, 0.4141], ["C", 0.1667, 0.3333, 0.4141], ["C", 0.3333, 0.6667, 0.4141], ["C", 0.3333, 0.1667, 0.4141], ["C", 0.5, 0.5, 0.4141], ["C", 0.6667, 0.8333, 0.4141], ["C", 0.5, 1.0, 0.4141], ["C", 0.6667, 0.3333, 0.4141], ["C", 0.8333, 0.6667, 0.4141], ["C", 0.8333, 0.1667, 0.4141], ["Si", 1.0, 0.5, 0.3733], ["Si", 0.1667, 0.8333, 0.3733], ["Si", 0.0, 0.0, 0.3733], ["Si", 0.1667, 0.3333, 0.3733], ["Si", 0.3333, 0.6667, 0.3733], ["Si", 0.3333, 0.1667, 0.3733], ["Si", 0.5, 0.5, 0.3733], ["Si", 0.6667, 0.8333, 0.3733], ["Si", 0.5, 1.0, 0.3733], ["Si", 0.6667, 0.3333, 0.3733], ["Si", 0.8333, 0.6667, 0.3733], ["Si", 0.8333, 0.1667, 0.3733], ["C", 0.1667, 0.6667, 0.3597], ["C", 0.3333, 0.0, 0.3597], ["C", 0.1667, 0.1667, 0.3597], ["C", 0.3333, 0.5, 0.3597], ["C", 0.5, 0.8333, 0.3597], ["C", 0.5, 0.3333, 0.3597], ["C", 0.6667, 0.6667, 0.3597], ["C", 0.8333, 0.0, 0.3597], ["C", 0.6667, 0.1667, 0.3597], ["C", 0.8333, 0.5, 0.3597], ["C", 0.0, 0.8333, 0.3597], ["C", 0.0, 0.3333, 0.3597], ["H", 0.1667, 0.6667, 0.3367], ["H", 0.3333, 0.0, 0.3367], ["H", 0.1667, 0.1667, 0.3367], ["H", 0.3333, 0.5, 0.3367], ["H", 0.5, 0.8333, 0.3367], ["H", 0.5, 0.3333, 0.3367], ["H", 0.6667, 0.6667, 0.3367], ["H", 0.8333, 0.0, 0.3367], ["H", 0.6667, 0.1667, 0.3367], ["H", 0.8333, 0.5, 0.3367], ["H", 0.0, 0.8333, 0.3367], ["H", 0.0, 0.3333, 0.3367], ["Si", 0.9992, 0.5001, 0.9993], ["Si", 0.1637, 0.8302, 0.0002], ["Si", 0.0031, 0.0009, 0.0087], ["Si", 0.1705, 0.3312, 0.9986], ["Si", 0.3313, 0.6664, 0.9979], ["Si", 0.3323, 0.1595, 0.9982], ["Si", 0.5012, 0.5047, 0.9996], ["Si", 0.6661, 0.8344, 0.9999], ["Si", 0.5013, 0.0, 0.9991], ["Si", 0.6673, 0.3349, 0.9971], ["Si", 0.8319, 0.6742, 0.9994], ["Si", 0.8398, 0.1687, 0.9981], ["C", 0.1662, 0.6656, 0.0132], ["C", 0.3333, 0.9971, 0.0132], ["C", 0.1713, 0.1672, 0.0141], ["C", 0.333, 0.5008, 0.0128], ["C", 0.4991, 0.8328, 0.0128], ["C", 0.4988, 0.3321, 0.0115], ["C", 0.6664, 0.6694, 0.014], ["C", 0.8343, 0.0011, 0.0137], ["C", 0.6706, 0.1688, 0.0117], ["C", 0.8317, 0.5031, 0.012], ["C", 0.0001, 0.8325, 0.015], ["C", 0.003, 0.3335, 0.0126], ["Si", 0.1671, 0.6663, 0.0539], ["Si", 0.3339, 0.9996, 0.0539], ["Si", 0.1686, 0.1678, 0.0551], ["Si", 0.333, 0.5006, 0.0536], ["Si", 0.4991, 0.8326, 0.0538], ["Si", 0.5001, 0.3329, 0.0532], ["Si", 0.6661, 0.6666, 0.0543], ["Si", 0.8326, 0.0004, 0.055], ["Si", 0.6676, 0.1677, 0.0533], ["Si", 0.8323, 0.5001, 0.0534], ["Si", 0.9999, 0.8322, 0.0555], ["Si", 0.0005, 0.3337, 0.0536], ["C", 0.1667, 0.5, 0.0677], ["C", 0.3333, 0.8333, 0.0677], ["C", 0.1667, 1.0, 0.0677], ["C", 0.3333, 0.3333, 0.0677], ["C", 0.5, 0.6667, 0.0677], ["C", 0.5, 0.1667, 0.0677], ["C", 0.6667, 0.5, 0.0677], ["C", 0.8333, 0.8333, 0.0677], ["C", 0.6667, 1.0, 0.0677], ["C", 0.8333, 0.3333, 0.0677], ["C", 0.0, 0.6667, 0.0677], ["C", 0.0, 0.1667, 0.0677], ["Si", 0.1667, 0.5, 0.1085], ["Si", 0.3333, 0.8333, 0.1085], ["Si", 0.1667, 1.0, 0.1085], ["Si", 0.3333, 0.3333, 0.1085], ["Si", 0.5, 0.6667, 0.1085], ["Si", 0.5, 0.1667, 0.1085], ["Si", 0.6667, 0.5, 0.1085], ["Si", 0.8333, 0.8333, 0.1085], ["Si", 0.6667, 1.0, 0.1085], ["Si", 0.8333, 0.3333, 0.1085], ["Si", 0.0, 0.6667, 0.1085], ["Si", 0.0, 0.1667, 0.1085], ["C", 0.1667, 0.6667, 0.122], ["C", 0.3333, 0.0, 0.122], ["C", 0.1667, 0.1667, 0.122], ["C", 0.3333, 0.5, 0.122], ["C", 0.5, 0.8333, 0.122], ["C", 0.5, 0.3333, 0.122], ["C", 0.6667, 0.6667, 0.122], ["C", 0.8333, 0.0, 0.122], ["C", 0.6667, 0.1667, 0.122], ["C", 0.8333, 0.5, 0.122], ["C", 0.0, 0.8333, 0.122], ["C", 0.0, 0.3333, 0.122], ["Si", 0.1667, 0.6667, 0.1627], ["Si", 0.3333, 0.0, 0.1627], ["Si", 0.1667, 0.1667, 0.1627], ["Si", 0.3333, 0.5, 0.1627], ["Si", 0.5, 0.8333, 0.1627], ["Si", 0.5, 0.3333, 0.1627], ["Si", 0.6667, 0.6667, 0.1627], ["Si", 0.8333, 0.0, 0.1627], ["Si", 0.6667, 0.1667, 0.1627], ["Si", 0.8333, 0.5, 0.1627], ["Si", 0.0, 0.8333, 0.1627], ["Si", 0.0, 0.3333, 0.1627], ["C", 1.0, 0.5, 0.1761], ["C", 0.1667, 0.8333, 0.1761], ["C", 0.0, 0.0, 0.1761], ["C", 0.1667, 0.3333, 0.1761], ["C", 0.3333, 0.6667, 0.1761], ["C", 0.3333, 0.1667, 0.1761], ["C", 0.5, 0.5, 0.1761], ["C", 0.6667, 0.8333, 0.1761], ["C", 0.5, 1.0, 0.1761], ["C", 0.6667, 0.3333, 0.1761], ["C", 0.8333, 0.6667, 0.1761], ["C", 0.8333, 0.1667, 0.1761], ["Si", 1.0, 0.5, 0.2169], ["Si", 0.1667, 0.8333, 0.2169], ["Si", 0.0, 0.0, 0.2169], ["Si", 0.1667, 0.3333, 0.2169], ["Si", 0.3333, 0.6667, 0.2169], ["Si", 0.3333, 0.1667, 0.2169], ["Si", 0.5, 0.5, 0.2169], ["Si", 0.6667, 0.8333, 0.2169], ["Si", 0.5, 1.0, 0.2169], ["Si", 0.6667, 0.3333, 0.2169], ["Si", 0.8333, 0.6667, 0.2169], ["Si", 0.8333, 0.1667, 0.2169], ["C", 0.1667, 0.6667, 0.2305], ["C", 0.3333, 0.0, 0.2305], ["C", 0.1667, 0.1667, 0.2305], ["C", 0.3333, 0.5, 0.2305], ["C", 0.5, 0.8333, 0.2305], ["C", 0.5, 0.3333, 0.2305], ["C", 0.6667, 0.6667, 0.2305], ["C", 0.8333, 0.0, 0.2305], ["C", 0.6667, 0.1667, 0.2305], ["C", 0.8333, 0.5, 0.2305], ["C", 0.0, 0.8333, 0.2305], ["C", 0.0, 0.3333, 0.2305], ["H", 0.1667, 0.6667, 0.2536], ["H", 0.3333, 0.0, 0.2536], ["H", 0.1667, 0.1667, 0.2536], ["H", 0.3333, 0.5, 0.2536], ["H", 0.5, 0.8333, 0.2536], ["H", 0.5, 0.3333, 0.2536], ["H", 0.6667, 0.6667, 0.2536], ["H", 0.8333, 0.0, 0.2536], ["H", 0.6667, 0.1667, 0.2536], ["H", 0.8333, 0.5, 0.2536], ["H", 0.0, 0.8333, 0.2536], ["H", 0.0, 0.3333, 0.2536], ["O", 0.6101, 0.6698, 0.6875], ["O", 0.0608, 0.0774, 0.7059], ["La", 0.3006, 0.7429, 0.7889], ["La", 0.9285, 0.6161, 0.8042], ["O", 0.8867, 0.8615, 0.8352], ["O", 0.4618, 0.8644, 0.9051], ["La", 0.6818, 0.1513, 0.9297], ["O", 0.2137, 0.7261, 0.8355], ["La", 0.6857, 0.3379, 0.8663], ["O", 0.6776, 0.8495, 0.9651], ["O", 0.1406, 0.8352, 0.7796], ["O", 0.9685, 0.3318, 0.6833], ["O", 0.6704, 0.344, 0.6276], ["O", 0.3529, 0.4787, 0.9035], ["La", 0.4542, 0.3408, 0.9323], ["La", 0.3023, 0.9181, 0.9305], ["La", 0.4819, 0.8818, 0.8547], ["O", 0.5012, 0.4511, 0.7368], ["Sr", 0.0529, 0.5231, 0.8661], ["O", 0.2989, 0.1222, 0.7453], ["O", 0.8566, 0.3828, 0.8218], ["La", 0.5497, 0.2436, 0.7309], ["La", 0.2381, 0.2919, 0.7286], ["O", 0.7137, 0.4323, 0.6939], ["O", 0.3559, 0.6928, 0.626], ["O", 0.872, 0.6031, 0.856], ["O", 0.5471, 0.2732, 0.7839], ["O", 0.1695, 0.336, 0.6248], ["La", 0.9861, 0.4579, 0.7269], ["La", 0.0778, 0.3397, 0.7978], ["O", 0.1215, 0.0877, 0.8787], ["O", 0.5015, 0.0007, 0.9638], ["La", 0.2053, 0.5158, 0.6586], ["O", 0.5349, 0.0074, 0.6264], ["La", 0.4465, 0.6598, 0.7269], ["O", 0.0339, 0.2734, 0.7479], ["O", 0.9936, 0.4966, 0.9645], ["La", 0.7416, 0.6271, 0.7242], ["O", 0.179, 0.3123, 0.9643], ["La", 0.8849, 0.5774, 0.9309], ["O", 0.2849, 0.3638, 0.6811], ["La", 0.0993, 0.9035, 0.7334], ["La", 0.69, 0.1724, 0.7974], ["O", 0.5625, 0.7429, 0.8293], ["O", 0.233, 0.6133, 0.7072], ["La", 0.0349, 0.1528, 0.6595], ["O", 0.8765, 0.8734, 0.7461], ["O", 0.8624, 0.365, 0.9033], ["La", 0.8309, 0.0551, 0.7271], ["O", 0.3342, 0.5404, 0.7711], ["O", 0.4589, 0.9762, 0.8088], ["La", 0.6802, 0.8049, 0.6466], ["La", 0.4944, 0.4587, 0.7932], ["O", 0.0096, 0.4929, 0.6265], ["O", 0.7417, 0.6211, 0.7796], ["O", 0.7641, 0.8774, 0.8976], ["O", 0.5055, 0.5295, 0.6256], ["O", 0.1297, 0.8027, 0.6264], ["O", 0.872, 0.1004, 0.8044], ["La", 0.7233, 0.2054, 0.6615], ["O", 0.9644, 0.9772, 0.6255], ["O", 0.1039, 0.7274, 0.9039], ["Sr", 0.9103, 0.9595, 0.942], ["O", 0.7672, 0.004, 0.6778], ["O", 0.977, 0.6809, 0.71], ["O", 0.5959, 0.8613, 0.7529], ["O", 0.6846, 0.1062, 0.8552], ["O", 0.8501, 0.1566, 0.963], ["O", 0.749, 0.2229, 0.7435], ["Sr", 0.3045, 0.0814, 0.7967], ["O", 0.5021, 0.179, 0.9038], ["Sr", 0.0835, 0.8542, 0.8624], ["O", 0.4885, 0.1482, 0.6844], ["La", 0.693, 0.6688, 0.8648], ["O", 0.1401, 0.8212, 0.9658], ["La", 0.2888, 0.3167, 0.8628], ["O", 0.5104, 0.5236, 0.9647], ["O", 0.3288, 0.6672, 0.9624], ["O", 0.3341, 0.1692, 0.6283], ["La", 0.8999, 0.0724, 0.8583], ["La", 0.4954, 0.3725, 0.661], ["O", 0.5383, 0.4267, 0.8444], ["Sr", 0.3318, 0.9616, 0.6527], ["O", 0.0573, 0.537, 0.7757], ["La", 0.5215, 0.7083, 0.9294], ["O", 0.261, 0.2782, 0.81], ["O", 0.6661, 0.5137, 0.9048], ["O", 0.3213, 0.1404, 0.9633], ["O", 0.8455, 0.162, 0.6249], ["La", 0.7567, 0.8519, 0.7922], ["O", 0.803, 0.682, 0.6256], ["Sr", 0.1364, 0.4476, 0.9331], ["Sr", 0.921, 0.6087, 0.6571], ["O", 0.8403, 0.7085, 0.965], ["O", 0.0833, 0.323, 0.8512], ["O", 0.6664, 0.3347, 0.9612]]}, "structure_after_r2scan": {"lattice_angstrom": [[9.228, 5.328, 0.0], [-9.228, 5.328, 0.0], [0.0, 0.0, 46.428]], "sites_fractional": [["Si", 0.0033, 0.4986, 0.5918], ["Si", 0.1582, 0.8259, 0.5919], ["Si", 0.9945, 0.9927, 0.5906], ["Si", 0.1651, 0.3322, 0.5898], ["Si", 0.3349, 0.6703, 0.5911], ["Si", 0.3318, 0.166, 0.5929], ["Si", 0.4955, 0.5032, 0.591], ["Si", 0.6662, 0.8354, 0.579], ["Si", 0.5092, 0.0053, 0.5918], ["Si", 0.6681, 0.3368, 0.5918], ["Si", 0.8299, 0.6692, 0.5912], ["Si", 0.8365, 0.1694, 0.5901], ["C", 0.1673, 0.6662, 0.5772], ["C", 0.3336, 0.998, 0.5795], ["C", 0.1642, 0.1629, 0.5778], ["C", 0.3315, 0.5018, 0.5768], ["C", 0.4996, 0.836, 0.576], ["C", 0.4989, 0.3353, 0.5784], ["C", 0.664, 0.6662, 0.5758], ["C", 0.834, 0.0018, 0.5755], ["C", 0.6697, 0.1711, 0.5771], ["C", 0.835, 0.503, 0.5784], ["C", 0.997, 0.831, 0.5765], ["C", 0.0004, 0.3336, 0.5762], ["Si", 0.1663, 0.6658, 0.5367], ["Si", 0.3333, 0.9999, 0.5375], ["Si", 0.1666, 0.1654, 0.5368], ["Si", 0.3322, 0.4998, 0.5363], ["Si", 0.4984, 0.8337, 0.5349], ["Si", 0.4991, 0.3331, 0.5371], ["Si", 0.6663, 0.6653, 0.5348], ["Si", 0.8347, 0.0015, 0.5346], ["Si", 0.6671, 0.1684, 0.5365], ["Si", 0.8345, 0.5007, 0.5371], ["Si", 0.0002, 0.8327, 0.5363], ["Si", 0.9999, 0.3341, 0.5361], ["C", 0.1667, 0.5, 0.5226], ["C", 0.3333, 0.8333, 0.5226], ["C", 0.1667, 1.0, 0.5226], ["C", 0.3333, 0.3333, 0.5226], ["C", 0.5, 0.6667, 0.5226], ["C", 0.5, 0.1667, 0.5226], ["C", 0.6667, 0.5, 0.5226], ["C", 0.8333, 0.8333, 0.5226], ["C", 0.6667, 1.0, 0.5226], ["C", 0.8333, 0.3333, 0.5226], ["C", 0.0, 0.6667, 0.5226], ["C", 0.0, 0.1667, 0.5226], ["Si", 0.1667, 0.5, 0.4818], ["Si", 0.3333, 0.8333, 0.4818], ["Si", 0.1667, 1.0, 0.4818], ["Si", 0.3333, 0.3333, 0.4818], ["Si", 0.5, 0.6667, 0.4818], ["Si", 0.5, 0.1667, 0.4818], ["Si", 0.6667, 0.5, 0.4818], ["Si", 0.8333, 0.8333, 0.4818], ["Si", 0.6667, 1.0, 0.4818], ["Si", 0.8333, 0.3333, 0.4818], ["Si", 0.0, 0.6667, 0.4818], ["Si", 0.0, 0.1667, 0.4818], ["C", 0.1667, 0.6667, 0.4682], ["C", 0.3333, 0.0, 0.4682], ["C", 0.1667, 0.1667, 0.4682], ["C", 0.3333, 0.5, 0.4682], ["C", 0.5, 0.8333, 0.4682], ["C", 0.5, 0.3333, 0.4682], ["C", 0.6667, 0.6667, 0.4682], ["C", 0.8333, 0.0, 0.4682], ["C", 0.6667, 0.1667, 0.4682], ["C", 0.8333, 0.5, 0.4682], ["C", 0.0, 0.8333, 0.4682], ["C", 0.0, 0.3333, 0.4682], ["Si", 0.1667, 0.6667, 0.4275], ["Si", 0.3333, 0.0, 0.4275], ["Si", 0.1667, 0.1667, 0.4275], ["Si", 0.3333, 0.5, 0.4275], ["Si", 0.5, 0.8333, 0.4275], ["Si", 0.5, 0.3333, 0.4275], ["Si", 0.6667, 0.6667, 0.4275], ["Si", 0.8333, 0.0, 0.4275], ["Si", 0.6667, 0.1667, 0.4275], ["Si", 0.8333, 0.5, 0.4275], ["Si", 0.0, 0.8333, 0.4275], ["Si", 0.0, 0.3333, 0.4275], ["C", 1.0, 0.5, 0.4141], ["C", 0.1667, 0.8333, 0.4141], ["C", 0.0, 0.0, 0.4141], ["C", 0.1667, 0.3333, 0.4141], ["C", 0.3333, 0.6667, 0.4141], ["C", 0.3333, 0.1667, 0.4141], ["C", 0.5, 0.5, 0.4141], ["C", 0.6667, 0.8333, 0.4141], ["C", 0.5, 1.0, 0.4141], ["C", 0.6667, 0.3333, 0.4141], ["C", 0.8333, 0.6667, 0.4141], ["C", 0.8333, 0.1667, 0.4141], ["Si", 1.0, 0.5, 0.3733], ["Si", 0.1667, 0.8333, 0.3733], ["Si", 0.0, 0.0, 0.3733], ["Si", 0.1667, 0.3333, 0.3733], ["Si", 0.3333, 0.6667, 0.3733], ["Si", 0.3333, 0.1667, 0.3733], ["Si", 0.5, 0.5, 0.3733], ["Si", 0.6667, 0.8333, 0.3733], ["Si", 0.5, 1.0, 0.3733], ["Si", 0.6667, 0.3333, 0.3733], ["Si", 0.8333, 0.6667, 0.3733], ["Si", 0.8333, 0.1667, 0.3733], ["C", 0.1667, 0.6667, 0.3597], ["C", 0.3333, 0.0, 0.3597], ["C", 0.1667, 0.1667, 0.3597], ["C", 0.3333, 0.5, 0.3597], ["C", 0.5, 0.8333, 0.3597], ["C", 0.5, 0.3333, 0.3597], ["C", 0.6667, 0.6667, 0.3597], ["C", 0.8333, 0.0, 0.3597], ["C", 0.6667, 0.1667, 0.3597], ["C", 0.8333, 0.5, 0.3597], ["C", 0.0, 0.8333, 0.3597], ["C", 0.0, 0.3333, 0.3597], ["H", 0.1667, 0.6667, 0.3367], ["H", 0.3333, 0.0, 0.3367], ["H", 0.1667, 0.1667, 0.3367], ["H", 0.3333, 0.5, 0.3367], ["H", 0.5, 0.8333, 0.3367], ["H", 0.5, 0.3333, 0.3367], ["H", 0.6667, 0.6667, 0.3367], ["H", 0.8333, 0.0, 0.3367], ["H", 0.6667, 0.1667, 0.3367], ["H", 0.8333, 0.5, 0.3367], ["H", 0.0, 0.8333, 0.3367], ["H", 0.0, 0.3333, 0.3367], ["Si", 0.0, 0.4995, 0.9996], ["Si", 0.164, 0.8303, 0.0002], ["Si", 0.0027, 0.0002, 0.0106], ["Si", 0.1686, 0.3298, 0.9991], ["Si", 0.3322, 0.6658, 0.998], ["Si", 0.3318, 0.1584, 0.9984], ["Si", 0.5001, 0.5025, 0.9997], ["Si", 0.6658, 0.8328, 0.0002], ["Si", 0.5014, 0.9995, 0.9993], ["Si", 0.6677, 0.3336, 0.9971], ["Si", 0.8307, 0.6713, 0.9995], ["Si", 0.8396, 0.1685, 0.9984], ["C", 0.1667, 0.6656, 0.0132], ["C", 0.3334, 0.9966, 0.0134], ["C", 0.1705, 0.1659, 0.0143], ["C", 0.3325, 0.4996, 0.0129], ["C", 0.4995, 0.8324, 0.0129], ["C", 0.4989, 0.3312, 0.0116], ["C", 0.6657, 0.6675, 0.014], ["C", 0.8342, 0.0003, 0.0139], ["C", 0.6704, 0.1678, 0.0119], ["C", 0.8323, 0.5019, 0.0121], ["C", 0.9994, 0.8318, 0.0149], ["C", 0.0023, 0.3329, 0.013], ["Si", 0.1675, 0.6664, 0.0537], ["Si", 0.334, 0.9993, 0.0538], ["Si", 0.1687, 0.1677, 0.0553], ["Si", 0.3328, 0.5005, 0.0535], ["Si", 0.499, 0.8322, 0.0536], ["Si", 0.5002, 0.3326, 0.0531], ["Si", 0.6657, 0.666, 0.0541], ["Si", 0.8324, 0.0001, 0.0552], ["Si", 0.6677, 0.1678, 0.0532], ["Si", 0.8322, 0.4998, 0.0533], ["Si", 0.9998, 0.8319, 0.0556], ["Si", 0.0004, 0.3338, 0.0536], ["C", 0.1667, 0.5, 0.0677], ["C", 0.3333, 0.8333, 0.0677], ["C", 0.1667, 1.0, 0.0677], ["C", 0.3333, 0.3333, 0.0677], ["C", 0.5, 0.6667, 0.0677], ["C", 0.5, 0.1667, 0.0677], ["C", 0.6667, 0.5, 0.0677], ["C", 0.8333, 0.8333, 0.0677], ["C", 0.6667, 1.0, 0.0677], ["C", 0.8333, 0.3333, 0.0677], ["C", 0.0, 0.6667, 0.0677], ["C", 0.0, 0.1667, 0.0677], ["Si", 0.1667, 0.5, 0.1085], ["Si", 0.3333, 0.8333, 0.1085], ["Si", 0.1667, 1.0, 0.1085], ["Si", 0.3333, 0.3333, 0.1085], ["Si", 0.5, 0.6667, 0.1085], ["Si", 0.5, 0.1667, 0.1085], ["Si", 0.6667, 0.5, 0.1085], ["Si", 0.8333, 0.8333, 0.1085], ["Si", 0.6667, 1.0, 0.1085], ["Si", 0.8333, 0.3333, 0.1085], ["Si", 0.0, 0.6667, 0.1085], ["Si", 0.0, 0.1667, 0.1085], ["C", 0.1667, 0.6667, 0.122], ["C", 0.3333, 0.0, 0.122], ["C", 0.1667, 0.1667, 0.122], ["C", 0.3333, 0.5, 0.122], ["C", 0.5, 0.8333, 0.122], ["C", 0.5, 0.3333, 0.122], ["C", 0.6667, 0.6667, 0.122], ["C", 0.8333, 0.0, 0.122], ["C", 0.6667, 0.1667, 0.122], ["C", 0.8333, 0.5, 0.122], ["C", 0.0, 0.8333, 0.122], ["C", 0.0, 0.3333, 0.122], ["Si", 0.1667, 0.6667, 0.1627], ["Si", 0.3333, 0.0, 0.1627], ["Si", 0.1667, 0.1667, 0.1627], ["Si", 0.3333, 0.5, 0.1627], ["Si", 0.5, 0.8333, 0.1627], ["Si", 0.5, 0.3333, 0.1627], ["Si", 0.6667, 0.6667, 0.1627], ["Si", 0.8333, 0.0, 0.1627], ["Si", 0.6667, 0.1667, 0.1627], ["Si", 0.8333, 0.5, 0.1627], ["Si", 0.0, 0.8333, 0.1627], ["Si", 0.0, 0.3333, 0.1627], ["C", 1.0, 0.5, 0.1761], ["C", 0.1667, 0.8333, 0.1761], ["C", 0.0, 0.0, 0.1761], ["C", 0.1667, 0.3333, 0.1761], ["C", 0.3333, 0.6667, 0.1761], ["C", 0.3333, 0.1667, 0.1761], ["C", 0.5, 0.5, 0.1761], ["C", 0.6667, 0.8333, 0.1761], ["C", 0.5, 1.0, 0.1761], ["C", 0.6667, 0.3333, 0.1761], ["C", 0.8333, 0.6667, 0.1761], ["C", 0.8333, 0.1667, 0.1761], ["Si", 1.0, 0.5, 0.2169], ["Si", 0.1667, 0.8333, 0.2169], ["Si", 0.0, 0.0, 0.2169], ["Si", 0.1667, 0.3333, 0.2169], ["Si", 0.3333, 0.6667, 0.2169], ["Si", 0.3333, 0.1667, 0.2169], ["Si", 0.5, 0.5, 0.2169], ["Si", 0.6667, 0.8333, 0.2169], ["Si", 0.5, 1.0, 0.2169], ["Si", 0.6667, 0.3333, 0.2169], ["Si", 0.8333, 0.6667, 0.2169], ["Si", 0.8333, 0.1667, 0.2169], ["C", 0.1667, 0.6667, 0.2305], ["C", 0.3333, 0.0, 0.2305], ["C", 0.1667, 0.1667, 0.2305], ["C", 0.3333, 0.5, 0.2305], ["C", 0.5, 0.8333, 0.2305], ["C", 0.5, 0.3333, 0.2305], ["C", 0.6667, 0.6667, 0.2305], ["C", 0.8333, 0.0, 0.2305], ["C", 0.6667, 0.1667, 0.2305], ["C", 0.8333, 0.5, 0.2305], ["C", 0.0, 0.8333, 0.2305], ["C", 0.0, 0.3333, 0.2305], ["H", 0.1667, 0.6667, 0.2536], ["H", 0.3333, 0.0, 0.2536], ["H", 0.1667, 0.1667, 0.2536], ["H", 0.3333, 0.5, 0.2536], ["H", 0.5, 0.8333, 0.2536], ["H", 0.5, 0.3333, 0.2536], ["H", 0.6667, 0.6667, 0.2536], ["H", 0.8333, 0.0, 0.2536], ["H", 0.6667, 0.1667, 0.2536], ["H", 0.8333, 0.5, 0.2536], ["H", 0.0, 0.8333, 0.2536], ["H", 0.0, 0.3333, 0.2536], ["O", 0.6199, 0.6679, 0.6868], ["O", 0.0609, 0.0742, 0.706], ["La", 0.3062, 0.7452, 0.7898], ["La", 0.9323, 0.6073, 0.8047], ["O", 0.8909, 0.8518, 0.8352], ["O", 0.4762, 0.8692, 0.9072], ["La", 0.6831, 0.1378, 0.929], ["O", 0.213, 0.7111, 0.8353], ["La", 0.6913, 0.3305, 0.8664], ["O", 0.6806, 0.8492, 0.9653], ["O", 0.1376, 0.8336, 0.7805], ["O", 0.9776, 0.3241, 0.6839], ["O", 0.6708, 0.34, 0.6272], ["O", 0.3572, 0.4748, 0.9037], ["La", 0.4611, 0.3346, 0.9326], ["La", 0.3047, 0.9137, 0.9309], ["La", 0.4837, 0.8781, 0.8565], ["O", 0.5089, 0.4484, 0.7356], ["Sr", 0.0592, 0.5166, 0.8675], ["O", 0.3003, 0.1216, 0.7448], ["O", 0.8566, 0.3694, 0.8208], ["La", 0.5525, 0.2387, 0.7305], ["La", 0.2438, 0.2959, 0.7266], ["O", 0.7272, 0.4292, 0.6934], ["O", 0.3576, 0.693, 0.626], ["O", 0.8781, 0.5937, 0.8568], ["O", 0.5472, 0.263, 0.7832], ["O", 0.1671, 0.3321, 0.6246], ["La", 0.9975, 0.4574, 0.727], ["La", 0.0786, 0.3343, 0.7986], ["O", 0.1307, 0.081, 0.8778], ["O", 0.5018, 0.0016, 0.9642], ["La", 0.2157, 0.5108, 0.6583], ["O", 0.536, 0.0057, 0.6264], ["La", 0.4673, 0.6735, 0.7296], ["O", 0.0415, 0.2706, 0.7489], ["O", 0.9974, 0.4953, 0.9648], ["La", 0.7501, 0.6185, 0.7232], ["O", 0.1725, 0.3057, 0.9651], ["La", 0.8872, 0.5717, 0.9313], ["O", 0.2875, 0.3474, 0.6785], ["La", 0.0934, 0.9043, 0.7347], ["La", 0.6861, 0.1584, 0.7967], ["O", 0.5746, 0.7497, 0.8318], ["O", 0.2493, 0.5889, 0.7087], ["La", 0.0382, 0.145, 0.6588], ["O", 0.8588, 0.8644, 0.7447], ["O", 0.8647, 0.359, 0.9041], ["La", 0.8355, 0.0596, 0.727], ["O", 0.3592, 0.5556, 0.7724], ["O", 0.4537, 0.9789, 0.8127], ["La", 0.675, 0.7975, 0.6464], ["La", 0.5002, 0.4514, 0.7931], ["O", 0.0129, 0.4922, 0.6268], ["O", 0.7479, 0.6164, 0.7795], ["O", 0.7759, 0.8723, 0.8992], ["O", 0.502, 0.5287, 0.6257], ["O", 0.1318, 0.8052, 0.6264], ["O", 0.8747, 0.0926, 0.8045], ["La", 0.7313, 0.2059, 0.6612], ["O", 0.9596, 0.9696, 0.625], ["O", 0.1118, 0.7212, 0.9042], ["Sr", 0.9179, 0.9564, 0.9435], ["O", 0.7617, 0.9976, 0.6779], ["O", 0.9961, 0.6856, 0.7095], ["O", 0.5888, 0.8801, 0.7576], ["O", 0.6915, 0.0981, 0.858], ["O", 0.8504, 0.1546, 0.9634], ["O", 0.7576, 0.2292, 0.7435], ["Sr", 0.3019, 0.0794, 0.7969], ["O", 0.5043, 0.1726, 0.9037], ["Sr", 0.089, 0.846, 0.8622], ["O", 0.4968, 0.1472, 0.6838], ["La", 0.6996, 0.6634, 0.8652], ["O", 0.139, 0.8243, 0.9658], ["La", 0.2931, 0.3119, 0.8633], ["O", 0.5082, 0.5184, 0.9648], ["O", 0.332, 0.6664, 0.9626], ["O", 0.3335, 0.1671, 0.6282], ["La", 0.9033, 0.0639, 0.8584], ["La", 0.5039, 0.3703, 0.66], ["O", 0.5449, 0.4229, 0.8442], ["Sr", 0.3336, 0.9627, 0.6528], ["O", 0.0682, 0.5365, 0.7757], ["La", 0.5279, 0.7024, 0.9301], ["O", 0.2651, 0.2795, 0.8102], ["O", 0.6696, 0.5099, 0.9054], ["O", 0.3194, 0.1388, 0.9635], ["O", 0.8477, 0.1592, 0.6246], ["La", 0.7565, 0.8454, 0.793], ["O", 0.8012, 0.675, 0.6256], ["Sr", 0.1417, 0.4465, 0.9337], ["Sr", 0.9315, 0.6145, 0.6568], ["O", 0.8393, 0.7032, 0.9651], ["O", 0.0853, 0.3141, 0.8525], ["O", 0.6682, 0.3333, 0.9614]]}, "definitions": "The barrier for holes is the channel's valence edge less the insulator's, and that for electrons is the insulator's conduction edge less the channel's. By our own rule, the glass's valence edge passes over one filled level for every 20 anions, which in oxides usually puts it 0.2 to 0.7 eV under the highest, and with nitrogen can put it further. Its conduction edge passes over up to as many empty levels that are spread over fewer than ten atoms.", "notes_on_the_results": {"caveats": ["Half or more of this design's stacks partly crystallised, so its mean barriers aren't those of a wholly amorphous insulator."]}, "run_times": ["r²SCAN and HSE06 on the channel's crystal (8 atoms): 8 s on 16 vCPUs (Intel Xeon).", "melt, quench and vibrations of the glass with PET-MAD, 6 runs (96 atoms): 636 to 1,810 s each on 4 vCPUs (AMD EPYC, Intel Xeon).", "r²SCAN relaxation of the glass in the DFT code, 6 runs (96 atoms): 175 to 1,143 s each on 16 vCPUs (Intel Xeon).", "levels of the glass in the DFT code, once with HSE06 and twice with dielectric-dependent PBE0, 6 runs (96 atoms): 514 to 843 s each on 16 vCPUs (Intel Xeon).", "melt and quench of the insulator on the channel with PET-MAD, 10 runs (264 atoms): 719 to 1,829 s each on 16 vCPUs (AMD EPYC, Intel Xeon).", "r²SCAN relaxation of the stack in the DFT code, 10 runs (360 atoms): 271 to 690 s each on 16 vCPUs (AMD EPYC, Intel Xeon)."]}